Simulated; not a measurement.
{"formula": "Gd4Hf3O12", "space_group": "P-1", "property": "surface energy and band edges", "of": {"face": "(0 1 -2)", "termination": "2 O, with O at 0.10 Å beneath it as cut"}, "method": {"name": "r²SCAN on a slab", "program": "dft", "known_error": "Magnets with a gap are untested, and on ten faces of other crystals ionisation energies were on average 0.8 eV too low in r²SCAN and 0.4 eV off in HSE06, and up to 1.7 and 1.1 too low."}, "notes": ["The slab was started in the crystal's magnetic order, and no other was tried at the face.", "The band edges are the crystal's own, and leave out the face's states in the gap.", "The moments are sizes, for each element's outermost atoms, however deep those lie. Each is within a sphere whose radius is about 0.4 of its atom's shortest bond, so a change in that bond at the face changes the value by that alone.", "The cut breaks 7.3 Gd–O (2.26 to 2.33 Å) and 4.8 Hf–O (2.08 to 2.17 Å) bonds per nm², for the two new faces together.", "The slab's atoms weren't shaken in DFT, so any distortion that orders the orbitals at the face may have been missed. In our tests with a U on six faces whose ions have a choice of orbitals, shaking lowered two surface energies, by 12 and 23%.", "The slab is bare and stoichiometric. A learned potential (PET-OMat, with Tb for Gd) chose its cut and starting positions, from which r²SCAN relaxed it, with its middle held. A reconstruction may have been missed.", "The values leave out spin–orbit coupling.", "The remaining notes are on the crystal's structure and ground state.", "The gap in r²SCAN is typically 20 to 30% too narrow, by our tests.", "r²SCAN can choose the wrong magnetic order, or give one to a crystal that really has none."], "caution": "The crystal's structure or ground state is in some doubt; see the notes after the results.", "structure": {"cell": {"a": 6.347, "b": 6.406, "c": 6.63, "alpha": 99.9, "beta": 97.92, "gamma": 99.96}, "sites": [["Gd", "2i", 0.3003, 0.1344, 0.6093], ["Gd", "2i", 0.384, 0.6996, 0.8677], ["Hf", "1a", 0, 0, 0], ["Hf", "2i", 0.1527, 0.6004, 0.334], ["O", "2i", 0.0114, 0.6813, 0.8724], ["O", "2i", 0.0797, 0.9045, 0.2949], ["O", "2i", 0.1668, 0.4303, 0.5738], ["O", "2i", 0.3116, 0.0638, 0.9412], ["O", "2i", 0.4056, 0.8079, 0.5623], ["O", "2i", 0.4117, 0.584, 0.1824]], "relaxed_in": "r²SCAN", "starting_structure": "a guess, made by putting other elements into another crystal's structure, and relaxing or resizing it with learned potentials", "slab": {"atoms": 228, "thickness_A": 18.7, "surface_cell": {"a": 6.35, "b": 26.01, "gamma": 90.2}}}, "values": {"surface_energy_J_per_m2": 0.95, "ionisation_energy_eV": 6.46, "electron_affinity_eV": 1.69, "gap_at_face_eV": 4.14, "filled_surface_states_above_valence_top_eV": 0.46, "empty_surface_states_below_conduction_bottom_eV": 0.17, "tensile_surface_stress_averaged_over_directions_N_per_m": 1.8, "outer_atoms_move_out_from_slab_middle_A": {"O": {"least": -0.16, "greatest": -0.06}}, "moment_within_spheres_of_topmost_atoms_μB": {"Gd": 6.85}, "their_moment_within_spheres_in_the_crystal_μB": {"Gd": 6.84}}, "ground_state": {"method": "r²SCAN", "program": "dft", "energy_above_hull_meV_per_atom": 0, "magnetic_order": "antiferromagnetic", "kind_of_order_is_decided_in_this_method": false}, "notes_on_the_results": {"notes": ["HSE06 wasn't run on this slab, and so gives no band edges, but it gives the crystal a gap of 6.06 eV.", "The remaining notes are on the crystal's structure and ground state.", "The magnetic order is undecided, since the lowest states are too close to rank with confidence."]}, "run_times": {"this_property": ["The learned potential PET-OMat, first guess at the structure, which DFT may not use (38 atoms): 11 s on 4 vCPUs (AMD EPYC).", "The learned potential PET-OMat, screening and relaxations of candidate slabs, 6 runs: from 10 s (at most 96 atoms) to 11 min (at most 171 atoms, 12 faces) on 16 vCPUs (AMD EPYC), summing to 27 min.", "r²SCAN relaxation in a fixed cell, 5 runs (spin-polarised, cell with vacuum): from 2.9 min (152 atoms, 2 k-points, 5 steps) to 9.2 min (228 atoms, 2 k-points, 6 steps) on 16 vCPUs (AMD EPYC), summing to 29 min.", "r²SCAN relaxation in a fixed cell (228 atoms, 4 k-points, spin-polarised, cell with vacuum, 6 steps): 8.9 min on 32 vCPUs (AMD EPYC).", "r²SCAN single point, 9 runs (spin-polarised): from 21 s (38 atoms, 32 k-points) to 9.8 min (228 atoms, 6 k-points, cell with vacuum) on 16 vCPUs (AMD EPYC), summing to 41 min.", "r²SCAN single point with band energies, 5 runs (spin-polarised): from 17 s (38 atoms, 12 k-points, bands at 1 k-point) to 25 min (228 atoms, 4 k-points, bands at 14 k-points, cell with vacuum) on 16 vCPUs (AMD EPYC), summing to 64 min.", "HSE06 single point with band energies (38 atoms, 12 k-points, bands at 7 k-points, spin-polarised): 2.2 min on 32 vCPUs (Intel Xeon).", "Together these used 49 vCPU-hours.", "These runs were for 3 cuts of its faces together."]}}